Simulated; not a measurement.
{"formula": "InSnSbSe", "space_group": "R3m", "property": "Seebeck coefficient against doping and temperature", "of": {"carriers": "holes"}, "method": {"name": "Boltzmann equation at a constant relaxation time, on HSE06's bands with spin–orbit coupling, as our own script fitted them to its levels and r²SCAN's", "program": "The DFT code and BoltzTraP2 26.3.1", "known_error": "In our tests on five undoped semimetals at 300 K, it had the wrong sign in two, and missed the measured coefficients by 8 to 79 μV/K, while it gave another, Fe₂VAl, a false gap of about 1 eV. In later tests with the DFT code on ScAs and WSi₂, whose bands overlap by over 1 eV, it had the right signs, and missed their small coefficients by up to 7 μV/K. Our only test on a doped crystal whose bands overlap by over 0.1 eV in r²SCAN was Cu₃SbSe₄, which is really a semiconductor, and there it missed measured coefficients by up to 370 μV/K."}, "notes": ["BoltzTraP2 interpolated the bands from 674 k-points that symmetry leaves distinct, and misses further points near the edges by about 2 meV.", "Each mass is that of one parabolic band with as many holes and the same conductivity or Seebeck coefficient. Those are of the holes alone, and count the undoped crystal's own among them.", "While one sign of carrier conducts, the coefficient depends on how the relaxation time changes with energy, and not on its length. The second set of values has scattering in proportion to the density of states, which in doped crystals missed measurements by more, nearly always falling short, and sometimes had the wrong sign. Among undoped semimetals it had the measured sign in CoSi, NbP, NbAs, TaAs and ScAs, but on r²SCAN's bands not in Fe₂VAl.", "Doping only moves the Fermi level in the static crystal's bands, which is crude at 10²¹ per cm³. Phonon drag and polarons are left out, and whether the crystal can be so doped or so heated isn't calculated."], "caution": "Some of these results are doubtful; see the notes after them.", "structure": {"cell": {"a": 4.888, "c": 18.296}, "sites": [["In", "3a", 0, 0, 0], ["Sn", "3a", 0, 0, 0.4709], ["Sb", "3a", 0, 0, 0.63], ["Se", "3a", 0, 0, 0.1468]], "relaxed_in": "r²SCAN+rVV10", "starting_structure": "a calculated one from the Alexandria database"}, "values": {"net_doping_per_cm3": [1e+18, 1e+19, 1e+20, 1e+21], "seebeck_coefficient_microvolt_per_K": {"300 K": [28, 31, 37, 23], "600 K": [25, 30, 58, 44], "900 K": [21, 26, 65, 64]}, "seebeck_coefficient_with_scattering_by_density_of_states_microvolt_per_K": {"300 K": [-92, -90, -12, 14], "600 K": [-70, -74, -69, 19], "900 K": [-56, -59, -73, 10]}, "seebeck_coefficient_by_axis_microvolt_per_K": {"a": {"300 K": [31, 34, 39, 23], "600 K": [30, 35, 62, 44], "900 K": [25, 31, 70, 64]}, "c": {"300 K": [-15, -15, -11, 19], "600 K": [-31, -30, -24, 45], "900 K": [-38, -37, -31, 87]}}, "conductivity_over_relaxation_time_1e18_per_ohm_m_s": {"300 K": [12, 13, 17, 64], "600 K": [14, 14, 18, 63], "900 K": [16, 16, 19, 61]}, "conductivity_over_relaxation_time_by_axis_1e18_per_ohm_m_s": {"a": {"300 K": [17, 17, 25, 95], "600 K": [19, 19, 25, 93], "900 K": [22, 22, 27, 90]}, "c": {"300 K": [2.8, 2.7, 2.5, 2.9], "600 K": [3.1, 3.0, 2.6, 3.0], "900 K": [3.4, 3.3, 2.9, 3.4]}}, "undoped_seebeck_coefficient_microvolt_per_K": {"300 K": 27, "600 K": 25, "900 K": 20}, "undoped_seebeck_coefficient_with_scattering_by_density_of_states_microvolt_per_K": {"300 K": -92, "600 K": -70, "900 K": -56}, "undoped_seebeck_coefficient_by_axis_microvolt_per_K": {"a": {"300 K": 31, "600 K": 29, "900 K": 24}, "c": {"300 K": -16, "600 K": -31, "900 K": -38}}, "undoped_conductivity_over_relaxation_time_1e18_per_ohm_m_s": {"300 K": 12, "600 K": 14, "900 K": 16}, "undoped_conductivity_over_relaxation_time_by_axis_1e18_per_ohm_m_s": {"a": {"300 K": 17, "600 K": 19, "900 K": 22}, "c": {"300 K": 2.8, "600 K": 3.1, "900 K": 3.4}}, "undoped_carriers_of_each_sign_per_cm3": {"300 K": 3.8e+19, "600 K": 4.6e+19, "900 K": 5.9e+19}, "fermi_level_below_the_valence_band_top_eV": {"300 K": [0.02, 0.02, 0.09, 0.39], "600 K": [-0.01, 0.0, 0.07, 0.39], "900 K": [-0.04, -0.03, 0.05, 0.38]}, "conductivity_mass_in_electron_masses": {"300 K": [0.32, 0.32, 0.33, 0.44], "600 K": [0.34, 0.34, 0.35, 0.45], "900 K": [0.36, 0.36, 0.37, 0.47]}, "seebeck_mass_in_electron_masses": {"300 K": [0.83, 0.82, 0.69, 0.79], "600 K": [0.74, 0.73, 0.71, 0.79], "900 K": [0.73, 0.73, 0.73, 0.79]}, "highest_power_factor_over_relaxation_time_1e10_W_per_m_K2_s": {"300 K": 4.7, "600 K": 14, "900 K": 26}, "doping_at_that_power_factor_per_cm3": {"300 K": 6e+20, "600 K": 6e+20, "900 K": 7e+20}, "seebeck_coefficient_at_that_power_factor_microvolt_per_K": {"300 K": 34, "600 K": 57, "900 K": 74}, "overlap_of_these_bands_eV": 0.42}, "ground_state": {"method": "r²SCAN+rVV10", "program": "dft", "energy_above_hull_meV_per_atom": 110, "magnetic_order": "none"}, "notes_on_the_results": {"notes": ["The bands are r²SCAN's, corrected by a fit to HSE06's own levels at 52 k-points. Near the edges the fit misses a point that is left out of it by about 6 meV, on average.", "The bands have an overlap of 0.42 eV, against an overlap of 0.54 eV in r²SCAN with spin–orbit coupling. A narrow gap or an overlap can change much with the method, and these results with it.", "Within 0.3 eV of their top, the valence bands have maxima at a point near k = (0.32, 0.32, 0) (2 valleys, in one spin–orbit branch) and at a point near k = (0.32, 0.32, 0) (2 valleys, in one spin–orbit branch, 0.23 eV lower). Here k is in the reciprocal axes of the conventional cell. Valleys with a barrier of under 15 meV between them count as one. Where the coupling parts the spins, a valley that is named for a point may lie beside it.", "If the real crystal has a gap, even HSE06 may leave it too narrow or closed, since the structure was relaxed without one, which can move the bonds that set it.", "The undoped crystal's own electrons and holes change the coefficient by 10 μV/K or more up to 10²⁰ per cm³ at 300 K, up to 10²⁰ at 600 K and up to 10²⁰ at 900 K, and the second set's often at heavier doping and lower temperature too. Those values hang on the overlap, and on giving electrons and holes the same relaxation time.", "The undoped values hang on the overlap, and the coefficient above all on the assumption that electrons and holes have the same relaxation time. At 300, 600 and 900 K the two sets disagree even in its sign, so the bands alone don't settle it.", "The values without an axis are for grains of all orientations side by side. It can conduct under 5% as well along c as it does at best, so the coefficient there is of little use, and a few carriers of the other sign can set it.", "The highest power factor is sought among the dopings of 10¹⁷ to 10²¹ per cm³ that give the coefficient the carriers' own sign, and leave the Fermi level within 0.5 eV of the overlap. At 300, 600 and 900 K its coefficient is under 100 μV/K in size, so the carriers' own conduction of heat would leave a poor thermoelectric.", "The remaining notes are on the crystal's structure and ground state.", "Spin–orbit coupling takes the ground state's density of states at the Fermi level from 0.06 to 0.03 per eV per atom."]}, "run_times": {"this_property": ["r²SCAN single point, 2 runs (4 atoms): 8 s (108 k-points) and 41 s (1,936 k-points) on 4 vCPUs (Intel Xeon).", "r²SCAN single point with band energies, 3 runs (4 atoms, 432 k-points): from 11 s (bands at 15 k-points) to 15 s (bands at 209 k-points) on 4 vCPUs (Intel Xeon), summing to 40 s.", "r²SCAN single point with band energies (4 atoms, 432 k-points, bands at 655 k-points): 13 s on 16 vCPUs (Intel Xeon).", "r²SCAN+SOC single point with band energies, 9 runs (4 atoms, 500 k-points): from 10 s (bands at 13 k-points) to 41 s (bands at 161 k-points) on 16 vCPUs (Intel Xeon), summing to 2.8 min.", "Gaussian-process model of a hybrid's correction to the bands, 3 runs: 1 to 2 s each on 4 vCPUs (Intel Xeon), summing to 5 s.", "HSE06+SOC single point with band energies, 2 runs (4 atoms, 4×4×4 k-mesh, light settings): 88 s (bands at 17 k-points) and 2.5 min (bands at 22 k-points) on 16 vCPUs (Intel Xeon).", "BoltzTraP2, band interpolation and Boltzmann transport (4 atoms, 8 bands, 674 irreducible k-points): 21 s on 4 vCPUs (Intel Xeon).", "BoltzTraP2, band interpolation and search for valleys (4 atoms, 8 bands, 674 irreducible k-points): 19 s on 4 vCPUs (Intel Xeon).", "Together these used 2.0 vCPU-hours."]}}